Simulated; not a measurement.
{"series": "Crystals in Ibam with 2+4+4 Mg and 4 X in the primitive cell: Hall coefficients", "what_changes": "the element X, and at times its site or the structure's type", "about": "These values are gathered from the members' own records, and the series may have further members that aren't given here. A pair of members is compared in the methods that have both. The methods disagree on it if two put it in opposite orders, each by more than any stated margin, and it's otherwise too close to tell if one is within that margin. Signs are counted likewise. A percentage is null where the mean size is within the margin. Agreement between methods doesn't show that they're right.", "quantities": [{"quantity": "the mean weak-field Hall coefficient at 295 K, for equal mean free paths, in 1e-10 m³/C", "methods_and_checks": ["Plane-wave PAW DFT, on perfect crystals at zero pressure, some of which may really be disordered, or stable only at another pressure or temperature. The main method is r²SCAN. Every method takes the main one's 0 K lattice. The transport is semiclassical, and the scattering isn't calculated: all states are assumed to have equal paths. The mean is a third of the Hall tensor's trace, and is negative for electrons. Our Hall coefficients missed their lab check, which was fixed beforehand for equal paths. In 15 nonmagnetic compounds at room temperature, two of them silicides and none an aluminide, the main method's differed from the measured ones by a median 59%, with one sign wrong, and 5 of 14 elements' signs were wrong too. For equal times the compounds' differed by 57%, with no sign wrong. With the phonons' own scattering they differed by 39%, with no sign wrong, in the 14 that gave a value. Most of the measurements are of films or were read off figures, and three doubtful ones were left out. Other studies of three of our worst misses, which we looked for only afterwards, differ from those used by up to tenfold and lie nearer to ours, so these figures may overstate our errors up to twofold."], "members": [{"member": "Mg5Ga2 (Ibam)", "note": "The mean Hall coefficient's sign depends on the scattering: r²SCAN's for equal paths is the opposite of that for equal times, and so may be wrong. In r²SCAN its bands' parts of the mean Hall coefficient for equal paths nearly cancel, so unequal scattering could change even its sign.", "r²SCAN": 0.041, "PBEsol": -0.196, "LAK": 0.044, "HSE06": -0.088, "r²SCAN with spin–orbit coupling": -0.185}, {"member": "Mg5In2 (Ibam)", "note": "In r²SCAN its bands' parts of the mean Hall coefficient for equal paths nearly cancel, so unequal scattering could change even its sign.", "r²SCAN": -0.345, "PBEsol": -0.576, "LAK": -0.213, "HSE06": -0.85, "r²SCAN with spin–orbit coupling": -0.959}, {"member": "Mg5Tl2 (Ibam)", "note": "In r²SCAN its bands' parts of the mean Hall coefficient for equal paths nearly cancel, so unequal scattering could change even its sign.", "r²SCAN": -0.377, "PBEsol": -0.749, "LAK": -0.171, "HSE06": -0.914, "r²SCAN with spin–orbit coupling": -2.18}], "agreement": {"margin": 0.05, "all methods": {"on_each_member's_sign": {"agree": 2, "disagree": 0, "too_close_to_tell": 1}, "on_each_pair's_order": {"agree": 2, "disagree": 0, "too_close_to_tell": 1}}, "PBEsol against r²SCAN": {"on_each_member's_sign": {"agree": 2, "disagree": 0, "too_close_to_tell": 1}, "on_each_pair's_order": {"agree": 2, "disagree": 0, "too_close_to_tell": 1}, "mean_difference": -0.28, "mean_absolute_difference_as_percent_of_the_mean_size": 110.1, "mean_absolute_difference_in_changes_between_members_as_percent_of_their_mean_size": 33.7}, "LAK against r²SCAN": {"on_each_member's_sign": {"agree": 2, "disagree": 0, "too_close_to_tell": 1}, "on_each_pair's_order": {"agree": 2, "disagree": 0, "too_close_to_tell": 1}, "mean_difference": 0.114, "mean_absolute_difference_as_percent_of_the_mean_size": 44.7, "mean_absolute_difference_in_changes_between_members_as_percent_of_their_mean_size": 48.6}, "HSE06 against r²SCAN": {"on_each_member's_sign": {"agree": 2, "disagree": 0, "too_close_to_tell": 1}, "on_each_pair's_order": {"agree": 2, "disagree": 0, "too_close_to_tell": 1}, "mean_difference": -0.39, "mean_absolute_difference_as_percent_of_the_mean_size": 153.5, "mean_absolute_difference_in_changes_between_members_as_percent_of_their_mean_size": 97.6}, "r²SCAN with spin–orbit coupling against r²SCAN": {"on_each_member's_sign": {"agree": 2, "disagree": 0, "too_close_to_tell": 1}, "on_each_pair's_order": {"agree": 2, "disagree": 0, "too_close_to_tell": 1}, "mean_difference": -0.881, "mean_absolute_difference_as_percent_of_the_mean_size": 346.4, "mean_absolute_difference_in_changes_between_members_as_percent_of_their_mean_size": 377.3}}}, {"quantity": "the mean weak-field Hall coefficient at 295 K, for equal relaxation times, in 1e-10 m³/C", "methods_and_checks": ["Plane-wave PAW DFT, on perfect crystals at zero pressure, some of which may really be disordered, or stable only at another pressure or temperature. The main method is r²SCAN. Every method takes the main one's 0 K lattice. The transport is semiclassical, and the scattering isn't calculated: all states are assumed to have equal times. The mean is a third of the Hall tensor's trace, and is negative for electrons. Our Hall coefficients missed their lab check, which was fixed beforehand for equal paths. In 15 nonmagnetic compounds at room temperature, two of them silicides and none an aluminide, the main method's differed from the measured ones by a median 59%, with one sign wrong, and 5 of 14 elements' signs were wrong too. For equal times the compounds' differed by 57%, with no sign wrong. With the phonons' own scattering they differed by 39%, with no sign wrong, in the 14 that gave a value. Most of the measurements are of films or were read off figures, and three doubtful ones were left out. Other studies of three of our worst misses, which we looked for only afterwards, differ from those used by up to tenfold and lie nearer to ours, so these figures may overstate our errors up to twofold."], "members": [{"member": "Mg5Ga2 (Ibam)", "note": "The mean Hall coefficient's sign depends on the scattering: r²SCAN's for equal paths is the opposite of that for equal times, and so may be wrong. In r²SCAN its bands' parts of the mean Hall coefficient for equal paths nearly cancel, so unequal scattering could change even its sign.", "r²SCAN": -0.791, "PBEsol": -0.825, "LAK": -0.546, "HSE06": -1.14, "r²SCAN with spin–orbit coupling": -0.888}, {"member": "Mg5In2 (Ibam)", "note": "In r²SCAN its bands' parts of the mean Hall coefficient for equal paths nearly cancel, so unequal scattering could change even its sign.", "r²SCAN": -0.921, "PBEsol": -1.15, "LAK": -0.746, "HSE06": -1.35, "r²SCAN with spin–orbit coupling": -1.35}, {"member": "Mg5Tl2 (Ibam)", "note": "In r²SCAN its bands' parts of the mean Hall coefficient for equal paths nearly cancel, so unequal scattering could change even its sign.", "r²SCAN": -0.665, "PBEsol": -1.11, "LAK": -0.467, "HSE06": -1.04, "r²SCAN with spin–orbit coupling": -1.93}], "agreement": {"margin": 0.05, "all methods": {"on_each_member's_sign": {"agree": 3, "disagree": 0}, "on_each_pair's_order": {"agree": 1, "disagree": 2}}, "PBEsol against r²SCAN": {"on_each_member's_sign": {"agree": 3, "disagree": 0}, "on_each_pair's_order": {"agree": 1, "disagree": 1, "too_close_to_tell": 1}, "mean_difference": -0.236, "mean_absolute_difference_as_percent_of_the_mean_size": 29.8, "mean_absolute_difference_in_changes_between_members_as_percent_of_their_mean_size": 160.5}, "LAK against r²SCAN": {"on_each_member's_sign": {"agree": 3, "disagree": 0}, "on_each_pair's_order": {"agree": 3, "disagree": 0}, "mean_difference": 0.206, "mean_absolute_difference_as_percent_of_the_mean_size": 26.0, "mean_absolute_difference_in_changes_between_members_as_percent_of_their_mean_size": 27.3}, "HSE06 against r²SCAN": {"on_each_member's_sign": {"agree": 3, "disagree": 0}, "on_each_pair's_order": {"agree": 3, "disagree": 0}, "mean_difference": -0.384, "mean_absolute_difference_as_percent_of_the_mean_size": 48.5, "mean_absolute_difference_in_changes_between_members_as_percent_of_their_mean_size": 31.3}, "r²SCAN with spin–orbit coupling against r²SCAN": {"on_each_member's_sign": {"agree": 3, "disagree": 0}, "on_each_pair's_order": {"agree": 1, "disagree": 2}, "mean_difference": -0.597, "mean_absolute_difference_as_percent_of_the_mean_size": 75.3, "mean_absolute_difference_in_changes_between_members_as_percent_of_their_mean_size": 456.2}}}, {"quantity": "the transverse magnetoresistance at 295 K, in 10 T and for a path of 10 nm, in %", "methods_and_checks": ["Plane-wave PAW DFT, on perfect crystals at zero pressure, some of which may really be disordered, or stable only at another pressure or temperature. The main method is r²SCAN. Every method takes the main one's 0 K lattice. The transport is semiclassical, and the scattering isn't calculated: all states are assumed to have equal paths. It's a mean over three axes at right angles, and has no lab check."], "members": [{"member": "Mg5Ga2 (Ibam)", "r²SCAN": 4.1, "PBEsol": 4.7, "LAK": 4.3, "HSE06": 3.9, "r²SCAN with spin–orbit coupling": 3.9}, {"member": "Mg5In2 (Ibam)", "r²SCAN": 4.7, "PBEsol": 5.4, "LAK": 5.1, "HSE06": 4.6, "r²SCAN with spin–orbit coupling": 4.3}, {"member": "Mg5Tl2 (Ibam)", "r²SCAN": 4.8, "PBEsol": 5.6, "LAK": 5.0, "HSE06": 4.8, "r²SCAN with spin–orbit coupling": 3.5}], "agreement": {"margin": 0.01, "all methods": {"on_each_member's_sign": {"agree": 3, "disagree": 0}, "on_each_pair's_order": {"agree": 1, "disagree": 2}}, "PBEsol against r²SCAN": {"on_each_member's_sign": {"agree": 3, "disagree": 0}, "on_each_pair's_order": {"agree": 3, "disagree": 0}, "mean_difference": 0.7, "mean_absolute_difference_as_percent_of_the_mean_size": 15.4, "mean_absolute_difference_in_changes_between_members_as_percent_of_their_mean_size": 28.6}, "LAK against r²SCAN": {"on_each_member's_sign": {"agree": 3, "disagree": 0}, "on_each_pair's_order": {"agree": 2, "disagree": 1}, "mean_difference": 0.267, "mean_absolute_difference_as_percent_of_the_mean_size": 5.9, "mean_absolute_difference_in_changes_between_members_as_percent_of_their_mean_size": 28.6}, "HSE06 against r²SCAN": {"on_each_member's_sign": {"agree": 3, "disagree": 0}, "on_each_pair's_order": {"agree": 3, "disagree": 0}, "mean_difference": -0.1, "mean_absolute_difference_as_percent_of_the_mean_size": 2.2, "mean_absolute_difference_in_changes_between_members_as_percent_of_their_mean_size": 28.6}, "r²SCAN with spin–orbit coupling against r²SCAN": {"on_each_member's_sign": {"agree": 3, "disagree": 0}, "on_each_pair's_order": {"agree": 1, "disagree": 2}, "mean_difference": -0.633, "mean_absolute_difference_as_percent_of_the_mean_size": 14.0, "mean_absolute_difference_in_changes_between_members_as_percent_of_their_mean_size": 157.1}}}]}